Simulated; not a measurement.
{"formula": "YbSe", "space_group": "Fm-3m", "property": "the thermal expansion, the Grüneisen parameter, and the volume and bulk modulus when warm", "method": {"name": "quasi-harmonic phonons, starting from the crystal as relaxed in r²SCAN+rVV10", "program": "The DFT code; the learned potential PET-OMat", "settings": {"functional": "PBEsol", "axes": false}, "run_in": "PBEsol", "by_quantity": ["bulk modulus: PBEsol, Reuss's bound at 300 K, on the crystal relaxed again in that", "Grüneisen parameter, linear thermal expansion: PBEsol, quasi-harmonic to first order, at 300 K, on the crystal relaxed again in that", "heat capacity: PBEsol, quasi-harmonic to first order, at constant pressure, with the electrons' part, if any, at 300 K, on the crystal relaxed again in that", "mean linear thermal expansion: PBEsol, quasi-harmonic to first order, on the crystal relaxed again in that"], "in_general": "Phonons at a few wavevectors are calculated with the crystal pulled and pushed, after relaxing it in the chosen functional. Grüneisen's relation gives the expansion, at the volume of 0 K. Further anharmonicity and magnetic disorder are left out. For 50 simple crystals at 300 K, PBEsol and r²SCAN were typically 5–10% off measurement, and one time in ten a quarter off (Adachi, 2009; Corruccini and Gniewek, 1961; others). The DFT code gives the forces and stresses. Our own scripts take the compliance and the phonons by finite differences, and sum over the modes. Learned potentials, on structures that they relaxed, usually guide the choice of wavevectors and swelling.", "caveats": ["Learned potentials only chose its wavevectors and screened its stability.", "Here the full approximation takes each frequency as a straight line in the strain. In our test on seven cubic crystals, a fifth to a third of its rise over the first-order value came from that simplification.", "This first-order formula was chosen here over the full quasi-harmonic one because it matched measured expansions better, and this crystal may have been among those compared."]}, "structure": {"cell": {"a": 5.783}, "sites": [["Yb", "4a", 0, 0, 0], ["Se", "4b", 0.5, 0.5, 0.5]], "relaxed_in": "r²SCAN+rVV10", "starting_structure": "a measured one from the Crystallography Open Database"}, "values": {"mean_linear_thermal_expansion_at_300_K_by_PBEsol_in_10⁻⁶/K": 14.7, "mean_linear_thermal_expansion_from_300_to_1000_K_by_PBEsol_in_10⁻⁶/K": 15.0, "mean_Grüneisen_parameter_at_300_K_by_PBEsol": 1.49, "thermal_pressure_coefficient_at_300_K_by_PBEsol_in_MPa/K": 2.58, "Reuss_bulk_modulus_at_300_K_by_PBEsol_in_GPa": "56.2 (and 59.3 at 0 K without vibrations)", "heat_capacity_at_constant_pressure_at_300_K_by_PBEsol_in_J/(K·mol_of_atoms)": 25.2, "volume_at_300_K_with_vibrations_by_PBEsol_in_Å³_per_atom": "23.83 (and 23.50 without them)", "mean_linear_thermal_expansion_at_300_K_in_the_full_quasi-harmonic_approximation_by_PBEsol_in_10⁻⁶/K": 15.9, "share_of_the_positive_part_of_the_expansion_at_300_K_that_modes_with_a_negative_Grüneisen_parameter_cancel_by_PBEsol_in_%": 0}, "notes_on_the_results": {"notes": ["Thermal expansion, quasi-harmonic to first order, in the DFT code with PBEsol, after relaxing the crystal again in that method, to 23.50 Å³ per atom. The phonons are frozen waves at 5 special wavevectors, in supercells of up to 8 atoms, with the crystal pulled and pushed by up to 0.8%. The wavevectors were chosen by the learned potential PET-OMat, which gives 13.9 × 10⁻⁶/K for the mean coefficient, on a structure that the potential relaxed and DFT didn't. In our tests such a set typically missed a denser one's mean coefficient by 1%, and one time in ten by 4%.", "At 300 K the mean linear coefficient is 14.7 × 10⁻⁶/K. The mean coefficient is 11.5 at 100 K, 14.2 at 200 K, 14.9 at 400 K, 15.0 at 500 K, 15.1 at 700 K and 15.0 at 1000 K, and averages 15.0 from 300 to 1000 K. By 1300 K its mean length has changed by over 1.7%, beyond which this first-order theory isn't trusted. At face value, and if the crystal stays solid, it gives 15.0 at 1300 K. The modes and the stiffness are kept as at 0 K, so a real crystal's coefficient usually rises further when hot.", "At 300 K the coefficient is the mean Grüneisen parameter, 1.49, times the heat capacity, 1.74 J/(K cm³), over three times the bulk modulus, 58.4 GPa by Reuss's bound, all at the volume that zero-point motion gives at 0 K. The first two multiply to the thermal pressure coefficient, by which the pressure rises at fixed volume: 2.58 MPa/K. The full quasi-harmonic approximation, which lets the crystal soften as it swells, gives 15.9 × 10⁻⁶/K, which is no surer. Here the full approximation takes each frequency as a straight line in the strain. In our test on seven cubic crystals, a fifth to a third of its rise over the first-order value came from that simplification.", "The lower half of the modes, at 79 cm⁻¹ on average and with 87% of their kinetic energy on Yb, have a Grüneisen parameter of 1.28, and add 6.4 × 10⁻⁶/K to the mean coefficient. For the upper half (161 cm⁻¹, 87% on Se) those are 1.78 and 8.5. In our test, a finer set of wavevectors typically moved such a parameter by under 0.1, but by up to 0.4, and a frequency by up to 6%. The electrons add −0.1 × 10⁻⁶/K to the mean coefficient. No mode at these wavevectors has a negative Grüneisen parameter.", "Zero-point motion changes the static crystal's volume by +0.42%, and warming to 300 K by a further +1.01%, which makes 23.83 Å³ per atom. That takes the bulk modulus from the static crystal's 59.3 GPa to 56.2. The heat capacity at 300 K is 24.7 J/(K·mol of atoms) at constant volume, and 25.2 at constant pressure. Of each, 0.5 is the electrons'.", "The calculated modes' frequencies follow, in cm⁻¹ at the volume of 0 K, with each one's Grüneisen parameter under an even pressure in brackets. At q = (1/4, 1/4, 1/4), which stands for 12.5% of the zone: 2 × 59 (1.89), 75 (1.33), 2 × 154 (1.93), 169 (1.54). At q = (1/2, 0, 0), which stands for 12.5% of the zone: 2 × 45 (0.37), 93 (2.00), 2 × 160 (2.02), 160 (1.43). At q = (3/4, 1/4, 1/4), which stands for 37.5% of the zone: 76 (1.48), 81 (1.42), 95 (1.04), 155 (1.89), 160 (1.85), 169 (1.63). At q = (1/2, 1/2, 0), which stands for 25.0% of the zone: 62 (0.39), 87 (2.15), 108 (1.54), 148 (1.73), 164 (1.96), 165 (1.41). At W, which stands for 12.5% of the zone: 2 × 73 (0.63), 100 (1.78), 158 (1.58), 2 × 167 (1.91). Here q is in the reciprocal axes of the conventional cell.", "In DFT the crystal is stable at the wavevectors that were calculated, near the volume that zero-point motion gives it, and hasn't been tested elsewhere. The electrons are smeared by 0.25 eV, which can hide an instability that comes from states near the Fermi level. The crystal is stable throughout the zone in the learned potential PET-OMat, on a structure that the potential relaxed and DFT didn't. Left out are defects, melting and other changes of phase, and any anharmonicity beyond the modes' shift with strain. Yb keeps one valence at every temperature here, though in some real metals that changes, and the volume with it."], "on_the_method": {"caveats": ["The wavevectors were chosen by the learned potential PET-OMat, which gives 13.9 × 10⁻⁶/K for the mean coefficient, on a structure that the potential relaxed and DFT didn't. In our tests such a set typically missed a denser one's mean coefficient by 1%, and one time in ten by 4%.", "For the upper half (161 cm⁻¹, 87% on Se) those are 1.78 and 8.5. In our test, a finer set of wavevectors typically moved such a parameter by under 0.1, but by up to 0.4, and a frequency by up to 6%."]}}, "run_times": {"this_calculation": ["PBEsol single point, 19 runs: from 1 s (2 atoms, 6×6×6 k-mesh) to 41 s (8 atoms, 128 k-points) on 4 vCPUs, summing to 5.3 min.", "PBEsol relaxation, 2 runs (2 atoms): 5 s (12×12×12 k-mesh, 5 steps) and 7 s (16×16×16 k-mesh, 2 steps) on 4 vCPUs (AMD EPYC).", "The learned potential PET-OMat, relaxation, and quasi-harmonic phonons in supercells (2-atom unit cell): 28 s on 4 vCPUs (Intel Xeon).", "Together these used 24 vCPU-minutes."]}}